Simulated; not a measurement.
{"formula": "Mg7Au2In", "space_group": "I4/mmm", "property": "plasma frequency and Fermi velocity", "method": {"name": "r²SCAN", "program": "The DFT code and BoltzTraP2 26.3.1", "known_error": "In our tests on 28 metals, its plasma frequencies missed the measured ones by 13% in the median and were mostly too high, most of all in the magnets Fe and FeSn, at 1.7 and 2.6 times the measured."}, "notes": ["BoltzTraP2 interpolated the bands from 1624 irreducible k-points. The sums over the Fermi surface are at 300 K, without spin–orbit coupling. The plasma frequency is Drude's, unscreened. All electrons are taken to have one mean free path λ, which isn't calculated. Correlations that make electrons heavier are left out."], "structure": {"cell": {"a": 4.554, "c": 20.948}, "sites": [["Mg", "2a", 0, 0, 0], ["Mg", "4d", 0, 0.5, 0.25], ["Mg", "8g", 0, 0.5, 0.1012], ["Au", "4e", 0, 0, 0.1717], ["In", "2b", 0, 0, 0.5]], "relaxed_in": "r²SCAN", "starting_structure": "a calculated one from the Alexandria database"}, "values": {"plasma_frequency_eV": 6.13, "rms_fermi_velocity_1e5_m_per_s": 9.67, "resistivity_times_mean_free_path_1e-16_ohm_m2": 13.1, "lowest_plasma_frequency_eV": 5.36, "highest_plasma_frequency_eV": 6.48, "resistivity_times_mean_free_path_along_best_axis_1e-16_ohm_m2": 11.6, "resistivity_times_mean_free_path_along_worst_axis_1e-16_ohm_m2": 17.3}, "ground_state": {"method": "r²SCAN", "program": "dft", "energy_above_hull_meV_per_atom": 26, "magnetic_order": "none"}, "notes_on_the_results": {"notes": ["The plasma frequency is 6.48 eV in the ab plane and 5.36 along c, with a root mean square of 6.13. On their own k-mesh, these sums have 0.33 states per eV and atom at the Fermi level.", "The resistivity times λ is 11.6 × 10⁻¹⁶ Ω m² in the ab plane and 17.3 along c, with a harmonic mean of 13.1."]}, "run_times": {"this_property": ["r²SCAN single point with band energies (10 atoms, 243 k-points, bands at 46 k-points): 15 s on 4 vCPUs (AMD EPYC).", "r²SCAN single point with band energies, 8 runs (10 atoms, 243 k-points): from 8 s (bands at 108 k-points) to 19 s (bands at 1,624 k-points) on 16 vCPUs (AMD EPYC), summing to 1.7 min.", "BoltzTraP2, band interpolation and Boltzmann transport, 5 runs (10 atoms, 6 bands): from 8 s (46 irreducible k-points) to 38 s (1,624 irreducible k-points) on 4 vCPUs (AMD EPYC), summing to 95 s.", "Together these used 35 vCPU-minutes."]}}